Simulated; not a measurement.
{"formula": "Ti3Mn2Ir", "space_group": "P4/mmm", "property": "orbital make-up of the electronic states", "method": {"name": "r²SCAN, with Löwdin's projections of the states", "program": "our DFT code", "known_error": "In our tests on 61 crystals, our DFT code and VASP agreed within 0.05 eV on a centre and 1 point on a share nine times in ten, but another choice of orbitals often changes a share by 10 to 60% of itself, and typically moves a centre by 0.1 eV, or by 0.3 for an early metal's d and 0.7 for a metal's p."}, "notes": ["Our DFT code projects the states on free atoms' orbitals, made orthogonal by Löwdin's method, and our own script averages over energy, so counts and shares are approximate.", "A shell's centre is the mean energy of the middle 80% of its filled states, over all its element's atoms, and its marks are the means around their 10% and 90% points. Its count includes its share of the bonds, so a formally empty shell has one too.", "Energies are from the Fermi level, and states are counted down to −12 eV, or −17 for Ti 3d. A shell may have gaps between its marks, so its centre is a mean and needn't be a level. Weight in a distant band can pull a mark far out, and the centre too.", "Densities of states are of both spins, and are converged to about 5%, except beside narrow peaks and in dips. Those at the Fermi level are averaged over about 0.1 eV, so beside a steep edge they take in its tail.", "The rest of the states lies in shells that aren't named, such as most elements' outer s, or in no orbital, as between the atoms. Most metals' empty p shells aren't projected on, so their neighbours' counts and shares take in part of that weight.", "These states are calculated without spin–orbit coupling, which would split Ir 5d.", "The remaining notes are on the crystal's structure and ground state.", "r²SCAN can give a metal moments that are too large, or that the real one lacks, and can choose the wrong order."], "values": {"filled_shells": {"Ti 3d": {"electrons_per_atom": 2.9, "centre_eV": -2.1, "lower_mark_eV": -4.3, "upper_mark_eV": -0.6}, "Mn 3d": {"electrons_per_atom": 6.0, "centre_eV": -1.61, "lower_mark_eV": -2.9, "upper_mark_eV": -0.6}, "Ir 5d": {"electrons_per_atom": 8.0, "centre_eV": -3.75, "lower_mark_eV": -5.2, "upper_mark_eV": -1.9}}, "states_at_the_fermi_level_per_eV_per_atom": 0.44, "mean_states_per_eV_per_atom_in_ranges_from_the_fermi_level": {"−1.5 to 0 eV": 1.18, "−0.3 to 0 eV": 0.57, "0 to 0.3 eV": 0.44, "0 to 1.5 eV": 0.8}, "shares_at_the_fermi_level_percent": {"Mn 3d": 50, "Ti 3d": 27, "Ir 5d": 5, "the rest": 18}, "states_at_the_fermi_level_per_eV_per_atom_of_its_element": {"Ti 3d": 0.24, "Mn 3d": 0.67, "Ir 5d": 0.15}}, "structure": {"cell": {"a": 3.008, "c": 9.093}, "sites": [["Ti", "1a", 0, 0, 0], ["Ti", "2g", 0, 0, 0.3208], ["Mn", "2h", 0.5, 0.5, 0.1653], ["Ir", "1d", 0.5, 0.5, 0.5]], "relaxed_in": "r²SCAN", "starting_structure": "a calculated one from the Alexandria database"}, "ground_state": {"method": "r²SCAN", "program": "our DFT code", "energy_above_hull_meV_per_atom": 25, "magnetic_order": "ferrimagnetic"}, "notes_on_the_results": {"notes": ["Within 1.5 eV of the Fermi level the density of states, per eV and atom and averaged over about 0.1 eV, is highest (1.69) at −1.35 eV. Within 1.5 eV of the Fermi level it is lowest (0.25) at +0.50 eV."]}, "run_times": {"this_property": ["Our DFT code, r²SCAN single point with density of states, 2 runs (6 atoms, 3,872-point k-mesh for the density of states, spin-polarised): 40 s (576 k-points) and 62 s (1,944 k-points) on 16 vCPUs (AMD EPYC)."]}}